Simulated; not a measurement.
{"formula": "Nb3InB2", "space_group": "P6_3/mmc", "property": "electric field gradients and quadrupole couplings", "method": {"name": "r²SCAN", "program": "dft", "known_error": "In our tests on 74 crystals, 83 quadrupole couplings of various elements lay typically 10% from the measured ones, and within 25% four times in five, though small ones can be far off."}, "notes": ["The gradients are for atoms at rest. Vzz is the tensor's principal value of largest size. A coupling is the size of eQVzz/h, for the isotope's tabulated quadrupole moment Q (Stone, IAEA, INDC(NDS)-0833, 2021). A site's number counts its element's sites in the structure's order.", "Spin–orbit coupling is left out, which can move the gradients at and beside In. In our tests it moved some heavy elements' by next to nothing, and Bi's in Bi₂Se₃ by over half."], "caution": "Some of these results are doubtful; see the notes after them.", "structure": {"cell": {"a": 3.287, "c": 19.519}, "sites": [["Nb", "2a", 0, 0, 0], ["Nb", "4f", "1/3", "2/3", 0.128], ["In", "2b", 0, 0, 0.25], ["B", "4f", "1/3", "2/3", 0.5693]], "relaxed_in": "r²SCAN", "starting_structure": "a calculated one from the Open Quantum Materials Database"}, "values": {"sites": {"Nb1": {"Vzz_1e21_V_per_m2": -2.16, "asymmetry": 0.0, "isotope": "93Nb", "quadrupole_coupling_size_MHz": 16.7, "highest_NQR_line_MHz": 2.79}, "Nb2": {"Vzz_1e21_V_per_m2": 5.7, "asymmetry": 0.0, "isotope": "93Nb", "quadrupole_coupling_size_MHz": 44.1, "highest_NQR_line_MHz": 7.35}, "In": {"Vzz_1e21_V_per_m2": -20.4, "asymmetry": 0.0, "Vzz_axis": "along c", "isotope": "115In", "quadrupole_coupling_size_MHz": 381, "highest_NQR_line_MHz": 63.5}, "B": {"Vzz_1e21_V_per_m2": 0.22, "asymmetry": 0.0, "isotope": "11B", "quadrupole_coupling_size_MHz": 0.22, "highest_NQR_line_MHz": 0.11}}}, "ground_state": {"method": "r²SCAN", "program": "dft", "energy_above_hull_meV_per_atom": 77, "magnetic_order": "none"}, "notes_on_the_results": {"notes": ["By Löwdin's projections, In's p orbital along the axis of Vzz holds 0.93 electrons, and the two across it 0.63 each on average. These counts move charge from anions to cations, so they compare only between sites with like neighbours, and to about 0.03 electron. In our tests such counts followed large changes of a gradient, but not always those of about 10%.", "At Nb1, Nb2 and B, a coarser mesh of k-points may change the gradient by up to a quarter, or by 0.04 × 10²¹ V/m² where it is small."]}, "run_times": {"this_property": ["r²SCAN single point with electric field gradients (12 atoms, 1,444 k-points): 15 s on 16 vCPUs (Intel Xeon).", "r²SCAN single point with electric field gradients (12 atoms, 675 k-points): 22 s on 4 vCPUs (Intel Xeon).", "r²SCAN single point (12 atoms, 675 k-points): 32 s on 4 vCPUs (Intel Xeon).", "Together these used 7.6 vCPU-minutes."]}}